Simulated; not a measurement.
{"formula": "CuTe2Br", "space_group": "P2_1/c", "property": "refractive index and optical absorption", "method": {"name": "r²SCAN+rVV10 by independent particles, moved to HSE06's gap, without excitons, local fields, phonons or spin–orbit coupling", "program": "dft", "known_error": "In our tests on 54 crystals with direct gaps over 1.2 eV, it missed the refractive index measured below the gap by 3% on average, while Abbe numbers were about a quarter too high, and absorption near the edge was often only half the measured."}, "notes": ["Local fields would lower the index and the absorption most for light polarised perpendicular to its layers. In our tests on four layered semiconductors, that index less the one within the layers was 0.2 to 0.6 too high, so a large birefringence may be half the real one, and a small one many times too small or of the wrong sign. If p, d or f levels of Te form a band edge, spin–orbit coupling mixes them, which can brighten a weak or forbidden transition, though not one that parity forbids, and can shrink the spread between polarisations.", "The onsets share the error of HSE06's gap. In our tests on 80 compounds of Cu or Ag, HSE06 missed the measured gap by 0.35 eV on average, and was usually too narrow.", "Coordinates of k are in the reciprocal axes of the conventional cell.", "The remaining notes are on the crystal's structure and ground state.", "r²SCAN+rVV10 puts Cu's and Ag's filled d levels too high, so such a compound's gap is typically 0.6 to 1.1 eV too narrow, and can close."], "caution": "Some of these results are doubtful; see the notes after them.", "structure": {"cell": {"a": 8.346, "b": 5.024, "c": 12.31, "beta": 116.66}, "sites": [["Cu", "4e", 0.1814, 0.1487, 0.25], ["Te", "4e", 0.2727, 0.0054, 0.6396], ["Te", "4e", 0.418, 0.7009, 0.857], ["Br", "4e", 0.0907, 0.0988, 0.8841]], "relaxed_in": "r²SCAN+rVV10", "starting_structure": "a calculated one from the Materials Project"}, "values": {"refractive_index_at_long_wavelengths": 3.04, "electronic_permittivity": 9.24, "refractive_index_at_589_nm": 3.69, "refractive_index_at_589_nm_by_polarisation": {"nearly perpendicular to the ab plane": 3.51, "along b": 3.69, "at 3° from a": 3.88}, "birefringence_at_long_wavelengths": 0.311, "birefringence_at_589_nm": 0.364, "abbe_number": null, "onset_of_direct_absorption_at_1_per_μm_eV": 1.65, "onset_above_band_gap_eV": 0.36, "onset_of_direct_absorption_at_10_per_μm_eV": 1.8, "direct_absorption_at_589_nm_per_μm": 21, "efficiency_of_an_ideal_solar_cell_0.5_μm_thick_by_direct_absorption_percent": 22.1}, "ground_state": {"method": "r²SCAN+rVV10", "program": "dft", "energy_above_hull_meV_per_atom": 0, "magnetic_order": "none"}, "notes_on_the_results": {"notes": ["Every transition is moved up by 0.71 eV, which makes the least direct gap 1.58 eV, as in HSE06. The band gap in HSE06 is 1.29 eV, and without phonons nothing is absorbed between the two.", "The transition across r²SCAN+rVV10's least direct gap, at a point near k = (0.42, 0, −0.47), is weak: its Kane energy 2|p|²/m is 0.09 eV, as a mean over polarisations. The first transition at that point whose mean Kane energy is 1 eV or more lies 0.97 eV higher.", "Some polarisation reaches 1 per μm at 1.62 eV, and at 1.70 eV all of them do, a spread of 0.09 eV. The first polarisation lies along b and the last nearly perpendicular to the ab plane, 90° apart.", "Up to 9 eV, the mean ε₂, smoothed, has peaks of 8.5 at 2.8 eV, 9.3 at 3.8 eV, 7.9 at 4.6 eV and 6.2 at 7.7 eV.", "Light of 589 nm lies above the direct gap, so the index there is the real part of a complex one, which we haven't tested and which can change fast with the wavelength. The mean index doesn't rise from 656 nm to 486, where it is 3.72 and 3.35, so it has no Abbe number.", "Sunlight (AM1.5G) offers 36.1 mA/cm² above the band gap of 1.29 eV, of which a film 500 nm thick on a mirror, with no reflection at its front, absorbs 24.4 by direct transitions. With only the radiative loss of a perfect absorber with that gap, a film's efficiency would be 22.1%.", "Spin–orbit coupling, which is left out, narrows the least direct gap by 0.05 eV, and may move the onsets by as much."]}, "run_times": {"this_property": ["HSE06 single point with band energies (16 atoms, 36 k-points, bands at 8 k-points): 72 s on 32 vCPUs (AMD EPYC).", "r²SCAN+rVV10 single point with independent-particle optics, 2 runs (16 atoms, 72 k-points): 28 s (1 k-point for the optics, 26 empty bands) and 9.4 min (82 empty bands) on 16 vCPUs (AMD EPYC).", "Together these used 3.3 vCPU-hours."]}}